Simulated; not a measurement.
{"formula": "Ca3Ag3Au", "space_group": "R-3", "property": "optical response and colour of a metal", "method": {"name": "r²SCAN", "program": "dft", "known_error": "In our tests on 21 metals, its reflectance near 633 nm missed the measured one by 4 percentage points in the median, but by 19 to 28 in copper, TiN and AuAl₂, and in an earlier test by 38 in VN."}, "notes": ["The spectrum is that of independent particles, without local fields or spin–orbit coupling. The free electrons' damping isn't calculated, but taken as 0.1 eV. The transitions between bands are smeared by 0.1 eV, and their lifetimes, which would smooth peaks and dips, are left out.", "A reflectance is a flat surface's at normal incidence, and the colour is that of its mirror reflection in daylight. They and ε are means over polarisations. The film is free-standing and has that mean ε, and the sunlight is AM1.5G. The sphere is far smaller than the wavelength, and a value for a range is a mean over photon energy.", "r²SCAN puts the filled d bands of Ag too high, so any transitions from them begin too low, in a true metal by some tenths of an eV.", "The lowest plasmon is taken as the first energy at which ε₁ rises through zero with an ε₂ under 2, or under 5 if that zero is sharp. The strongest peak of energy loss can lie far higher. Over 8 eV ε₁ often grazes zero, so the plasmon can be many eV wide, and another zero could have counted. Its energy hasn't been tested against measurement."], "values": {"unscreened_plasma_energy_of_free_electrons_eV": 3.79, "least_unscreened_plasma_energy_over_polarisations_eV": 3.62, "polarisation_of_plasmon_and_onset": "along c", "lowest_plasmon_eV": 9.83, "interband_onset_eV": null, "reflectance_percent": {"450 nm": 66, "550 nm": 71, "633 nm": 72, "650 nm": 72}, "permittivity_at_633_nm": {"ε1": -12, "ε2": 10}, "interband_ε2": {"0.5 eV": 81, "0.75 eV": 56, "1 eV": 46, "1.25 eV": 26, "1.5 eV": 16, "2 eV": 9.7, "3 eV": 3.5, "5 eV": 3.5}, "plasmonic_quality_−ε1/ε2_at_633_nm": 1.2, "colour_CIELAB": {"L*": 88, "a*": -1, "b*": 4, "C*": 4}, "sunlight_absorbed_by_an_opaque_piece_percent": 27, "daylight_through_a_10_nm_film_percent": 41, "width_of_hyperbolic_range_eV": 0.0, "absorption_of_a_small_sphere_in_water_um2_per_um3": {"400 to 700 nm": 38, "700 to 1350 nm": 4.2}, "mean_interband_ε2_from_800_to_2500_nm": 42}, "structure": {"cell": {"a": 13.967, "c": 6.036}, "sites": [["Ca", "18f", 0.0464, 0.2042, 0.2408], ["Ag", "18f", 0.0474, 0.4387, 0.3944], ["Au", "3a", 0, 0, 0], ["Au", "3b", 0, 0, 0.5]], "relaxed_in": "r²SCAN", "starting_structure": "a calculated one, made by putting other elements into a structure from the Materials Project or the Crystallography Open Database and relaxing it with the learned potential PET-OMat"}, "ground_state": {"method": "r²SCAN", "program": "dft", "energy_above_hull_meV_per_atom": 42, "magnetic_order": "none"}, "notes_on_the_results": {"notes": ["The free electrons' plasma energy is 3.79 eV (3.6 across c and 4.1 along c). The plasmon is given for light polarised along c, where the crystal conducts best. That polarisation's ε₁ first rises through zero at 4.30 eV, but with an ε₂ of 2.2 that is too damped to count as a plasmon. With such a loss a zero counts only if its width is under a fifth of its energy, and this one's width is 2.45 eV. The lowest zero that is sharp, or has little loss, is the plasmon at 9.83 eV.", "Up to 8 eV, the mean ε₂ of the transitions between bands has a local peak of 4.2 at 5.8 eV. For light polarised along c, the ε₂ of the transitions between bands is already over 1 at 0.3 eV, the lowest energy that is looked at, so no onset is given. A clear window, in which it stays under 1 just above the plasmon, is looked for only where the plasmon lies under 5 eV.", "At 633 nm, depending on the polarisation, it reflects 69% across c and 78% along c, a contrast of 9 points.", "Between 0.5 and 5 eV, a small sphere of it in water absorbs with its most prominent peak at 3.48 eV, where its cross-section for each volume is 128 μm² per μm³ and ε is −3.4 + 2.1i for the polarisation that absorbs most. The sphere's plasmon needs ε₁ near −3.5 and a small ε₂.", "From 4.07 eV to 4.30 eV, ε₁ is negative for one polarisation and positive for another. But to count as hyperbolic it has to be larger in size than ε₂ in both, and no such range is 0.05 eV wide. Within that stretch it comes nearest at 4.16 eV, where ε is 0.32 + 2.1i across c and −0.28 + 2.0i along c."]}, "run_times": {"this_property": ["r²SCAN single point with independent-particle optics (14 atoms, 175 k-points, 232 bands, k·p interpolation between the k-points): 87 s on 16 vCPUs (AMD EPYC)."]}}